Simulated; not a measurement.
{"fragment": "Si2Cl6", "formula": "Si2Cl6", "face": "TiSi(210)", "about": "Part of a network of reactions for the thermal atomic layer deposition of TiSi on itself. The slab was cut from the crystal at rev-vdW-DF2's lattice (a = 6.520, b = 3.632, c = 4.994 Å), and is 8.2 Å thick, with its lowest 56% of atoms held and Si outermost. In rev-vdW-DF2 it had the lowest surface energy of 38 endings of 9 low-index faces that aren't polar, each in its smallest cell, at chemical potentials midway between those of the film's equilibria with its two neighbouring solids. In rev-vdW-DF2's tests of this slab with Cl, CO and an adatom, a finer k-mesh than the energies' moved an energy of adsorption by up to 0.005 eV (0.3%), a wider cell (where the site was the same) by 0.006 eV (0.4%), and more held layers by 0.03 eV (1.6%), where the percentages are of those energies' mean size.", "method": "Plane-wave PAW DFT. rev-vdW-DF2 made the structures and vibrations, from starts that learned potentials proposed, and r²SCAN+rVV10, optB88-vdW and RPBE are single points on those structures. optB88-vdW is close kin to rev-vdW-DF2, so their agreement shows little, and RPBE has no dispersion, so it binds large fragments too weakly. A star marks what is adsorbed. Each fragment is alone in its cell on a clean face, where a film that grows is crowded and rough. Energies are electronic, with no zero-point energy unless they say so. The slab is Ti32Si32, with its lowest 36 atoms held, in a cell of 0.97 nm² by 27.5 Å, with a dipole correction. Its k-mesh is 2×2 shifted for structures and 3×3 shifted for energies, which are extrapolated from a Gaussian smearing of 0.2 eV. Each energy had a search for lower electronic states. rev-vdW-DF2's also tested for a magnet, and the other methods have spin only where it found one. Free molecules and solids were relaxed in rev-vdW-DF2 too, in cells and meshes of their own, and each method has one cutoff for them and the slab. Atoms count as bonded within 1.22 times the sum of their covalent radii plus 0.1 Å, and hollows of different stacking aren't told apart. Wavenumbers are with the slab held still, so by the reduced mass the stretch of a bond to one of its atoms is too low, by up to about half where that atom is much the lighter.", "search": "The learned potential PET-MAD relaxed 112 starts, which were made by bringing the free molecule down onto the face, so a form that lies behind a barrier isn't among them. It then tried 96 changes to the lowest. Another learned potential relaxed 144 more starts. DFT relaxed 5 of the proposed structures.", "known_errors": ["Against 9 binding energies of H, O and small molecules on Ru, Rh and Ir, derived from measurements, the mean absolute error was 0.33 eV (29% of the mean size) in rev-vdW-DF2, 0.49 (43%) in r²SCAN+rVV10, 0.33 (29%) in optB88-vdW and 0.29 (25%) in RPBE. In rev-vdW-DF2, all of them were too strong. RPBE's error is mostly that of NH₃ and two alkanes, which it binds too weakly or not at all. In rev-vdW-DF2, 7 differences between them of over 0.2 eV (0.61 on average) were 25% off, and 100% had the right sign. So rev-vdW-DF2 missed our pass mark (0.2 eV and 25%, with differences under 50% off and 85% right in sign). Trends between faces are barely tested. No measured case had a halogen, a precursor or a large ligand, or was on Mo or a compound.", "A random 75 early fragments were searched again, about three times as hard and from another seed. In rev-vdW-DF2 that found a state over 0.1 eV lower (3% of a mean formation energy) in 6 of them, by at most 0.8 eV. The larger ones among them had had about 50 to 65 starts on PET-MAD, where later ones have 112."], "adsorption_energy_eV": {"reaction": "Si2Cl6(g) → Si2Cl6*", "rev-vdW-DF2": -0.99, "r²SCAN+rVV10": -0.99, "optB88-vdW": -1.11, "RPBE": 0.55, "range": "1.66 eV, 182% of their mean size (0.12 eV without RPBE)", "signs": "differ, but only by RPBE's"}, "formation_energy_eV": {"reaction": "6 HCl(g) + 2 SiH4(g) → Si2Cl6* + 7 H2(g)", "rev-vdW-DF2": -5.74, "r²SCAN+rVV10": -5.9, "optB88-vdW": -6.02, "RPBE": -3.46, "range": "2.56 eV, 48% of their mean size (0.28 eV without RPBE)", "signs": "agree"}, "desorption": {"about": "Whole, by detailed balance with an ideal gas, assuming that every collision sticks with no barrier, on 15 sites a nm². It may react sooner. The adsorbate's atoms vibrate harmonically on a rigid slab, with imaginary modes and those under 50 cm⁻¹ raised to that, which understates the entropy of what is loosely bound.", "°C": [200, 300, 400], "rev-vdW-DF2_zero_point_change_on_adsorbing_eV": 0.01, "free_energy_of_adsorption_at_10_Pa_eV": {"rev-vdW-DF2": [0.35, 0.62, 0.88], "r²SCAN+rVV10": [0.36, 0.62, 0.89], "optB88-vdW": [0.23, 0.5, 0.76]}, "log10_rate_constant_per_s": {"rev-vdW-DF2": [7.4, 9.1, 10.2], "r²SCAN+rVV10": [7.5, 9.1, 10.2], "optB88-vdW": [6.2, 8.0, 9.3], "range": [1.3, 1.1, 0.9]}, "unbound_at_this_structure_or_too_weakly_bound_for_a_rate_in": ["RPBE"]}, "in_rev-vdW-DF2": {"bonded": "Cl to 1 Ti (×2)", "bonds_to_the_slab_Å": {"Cl3–Ti(s)": [2.63], "Cl6–Ti(s)": [2.67]}, "own_bonds_Å": {"Cl1–Si2": 2.06, "Si2–Cl3": 2.11, "Si2–Cl4": 2.05, "Si2–Si5": 2.37, "Si5–Cl6": 2.1, "Si5–Cl7": 2.06, "Si5–Cl8": 2.05}, "bader_charge_e": -0.26, "bader_charges_e": {"Cl1": -0.71, "Si2": 2.08, "Cl3": -0.75, "Cl4": -0.75, "Si5": 2.08, "Cl6": -0.75, "Cl7": -0.71, "Cl8": -0.74}, "work_function_eV": {"clean": 4.59, "with_it": 4.26}, "d_band_centre_of_the_bonded_atoms_when_clean_eV": 0.99, "largest_move_of_a_slab_atom_Å": 0.09, "wavenumbers_cm-1": "25 28 37 44 51 62 70 93 101 106 126 136 166 178 194 207 220 299 404 497 510 543 556 567", "poses_and_their_eV_above_it_on_the_structures_mesh": [["Cl to 1 Ti (×2)", 0.0], ["Cl to 1 Ti (×2)", 0.06], ["Cl to 1 Ti (×2)", 0.18]], "structure_Å": "Cl1 0.00 0.00 5.22; Si2 0.66 0.04 3.27; Cl3 -0.76 -1.16 2.28; Cl4 0.56 1.99 2.65; Si5 2.80 -0.97 3.28; Cl6 4.43 -0.03 2.34; Cl7 3.41 -1.01 5.24; Cl8 2.61 -2.91 2.63; Ti(s) -0.48 -1.21 -0.33; Ti(s) 4.45 -0.12 -0.33"}, "run_times": ["a search for a fragment's poses with the learned potential PET-MAD (72 atoms): 452 s on 16 vCPUs (AMD EPYC).", "relaxations with a learned potential, and not DFT (72 atoms): 24 s on one shared H100.", "rev-vdW-DF2 relaxation of a slab, 6 runs (64 to 72 atoms): 52 to 224 s each on 16 vCPUs (AMD EPYC, Intel Xeon).", "rev-vdW-DF2 single point on a slab, with a search for lower electronic states, 3 runs (64 to 72 atoms): 33 to 468 s each on 16 vCPUs (AMD EPYC, Intel Xeon).", "r²SCAN+rVV10 single point on a slab, with a search for lower electronic states, 2 runs (64 to 72 atoms): 89 to 310 s each on 16 vCPUs (AMD EPYC, Intel Xeon).", "optB88-vdW single point on a slab, with a search for lower electronic states, 2 runs (64 to 72 atoms): 43 to 70 s each on 16 vCPUs (Intel Xeon).", "RPBE single point on a slab, with a search for lower electronic states, 2 runs (64 to 72 atoms): 33 to 123 s each on 16 vCPUs (AMD EPYC, Intel Xeon).", "rev-vdW-DF2 force constants of an adsorbate by finite differences in the DFT code, 2 runs (72 atoms): 193 to 871 s each on 16 vCPUs (AMD EPYC, Intel Xeon)."]}